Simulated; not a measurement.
{"formula": "KCuCl3", "space_group": "P2_1/c", "property": "relaxed structure and formation energy", "method": {"name": "r²SCAN+rVV10", "program": "dft"}, "notes": ["The hull is built from a list of measured and predicted phases of these elements, in the same method. Most of those were relaxed by a learned potential and then loosely by DFT, which in a few left the potential's cell as it was.", "In our tests the cohesive energies of 22 transition metals missed by 0.4 eV per atom on average, and a compound carries its elements' errors in proportion.", "A label such as Cl1 counts that element's sites, in the structure's order.", "The formation energy is relative to bcc K, fcc Cu and Cl₂ molecules.", "Without a U, the gap in r²SCAN+rVV10 of a compound with moments on an open d shell can be several times too narrow.", "r²SCAN+rVV10 can choose the wrong magnetic order, or give one to a crystal that really has none."], "caution": "Some of these results are doubtful; see the notes after them.", "values": {"formation_energy_eV_per_atom": -1.404, "energy_above_hull_meV_per_atom": 22, "cohesive_energy_eV_per_atom": 3.2, "band_gap_eV": 1.27, "gap_is_direct": false, "least_direct_gap_eV": 1.32, "density_g_per_cm3": 2.85, "volume_Å3_per_atom": 24.33, "magnetic_order": "antiferromagnetic", "kind_of_order_is_decided_in_this_method": true, "net_moment_μB_per_formula_unit": 0.0, "dimensions_of_bonding": 3, "is_polar": false, "nearest_neighbours_Å": {"Cu–Cl": 2.23, "K–Cl": 3.13}, "neighbours": {"K": "8 Cl at 3.13 to 3.32 Å", "Cu": "6 Cl (4 at 2.23 to 2.32 and 2 at 2.99 to 3.14 Å)", "Cl1": "2 Cu at 2.26 and 3.14 Å and 3 K (1 at 3.13, 1 at 3.26 and 1 at 3.32 Å)", "Cl2": "1 Cu at 2.23 Å and 4 K at 3.15 to 3.27 Å", "Cl3": "3 Cu (1 at 2.29, 1 at 2.32 and 1 at 2.99 Å, the nearest two 95° apart) and 1 K at 3.20 Å"}, "shortest_distances_of_other_pairs_Å": {"Cu–Cu": 3.39, "K–Cu": 3.83, "K–K": 3.9}, "lowest_mixture_of_other_formulas": [{"formula": "K2CuCl4", "space_group": "Cmce", "share_of_atoms": 0.7, "formation_energy_eV_per_atom": -1.666, "structure_is_by_analogy": true}, {"formula": "CuCl2", "space_group": "C2/m", "share_of_atoms": 0.3, "formation_energy_eV_per_atom": -0.804, "structure_is_from": "the Materials Project"}], "energy_above_that_mixture_meV_per_atom": 4}, "measured": ["Measured: density 2.86 g/cm³ (monoclinic).", "Measured: formation enthalpy -667 kJ/mol (single crystal, 298.15 K).", "Measured: formation enthalpy -667 kJ/mol, or -1.38 eV/atom (single crystal, 298.15 K).", "Measured: volume 24.06 Å³/atom (diffraction)."], "structure": {"cell": {"a": 3.902, "b": 12.196, "c": 10.529, "beta": 76.25}, "sites": [["K", "4e", 0.4972, 0.1647, -0.0064], ["Cu", "4e", 0.222, 0.0508, 0.6361], ["Cl", "4e", -0.1476, 0.1962, 0.6767], ["Cl", "4e", 0.1, 0.4984, 0.3459], ["Cl", "4e", 0.3613, 0.0878, 0.4164]], "relaxed_in": "r²SCAN+rVV10", "before_relaxation": {"source": "a calculated one from the Materials Project", "space_group": "P2_1/c", "cell": {"a": 4.758, "b": 14.372, "c": 9.831, "beta": 90.76}, "sites": [["K", "4e", 0.2428, 0.1504, 0.0367], ["Cu", "4e", 0.3585, 0.0402, 0.6486], ["Cl", "4e", 0.2206, 0.1803, 0.7224], ["Cl", "4e", 0.2587, 0.5304, 0.3483], ["Cl", "4e", 0.4724, 0.0971, 0.4388]]}}, "notes_on_the_results": {"notes": ["DFT reaches this structure both by itself and after a learned potential has taken the relaxation's first steps. No distortion of lower symmetry was looked for, except any that an order of spins or orbitals brings, so the crystal may be unstable against one.", "The crystal's relaxation moved far from the starting structure.", "Through its 6 Cl, Cu shares edges with 4 Cu. That count leaves out K.", "The crystal lies 22 meV per atom above another structure of this formula, a measured one (COD 1528208) in space group P2_1/c too but with its atoms arranged differently. That structure has a formation energy of −1.425 eV per atom and 23.2 Å³ per atom, and is listed with 20 atoms in its primitive cell. On its own mesh of k-points, that structure's gap is 1.3 eV in r²SCAN+rVV10 (a full calculation may find another magnetic order, and a gap that differs by about 1 eV).", "The band gap is indirect, from the zone-boundary point k = (0, 0, 0.5) to Γ. The least direct gap lies at a point near k = (0.29, 0, 0.39). Here k is in the reciprocal axes of the conventional cell."], "on_the_method": {"known_error": "On compounds with a large volume per atom in our tests, it missed measured formation enthalpies by 0.06 eV per atom and volumes by 1.7% on average. Its competing phases and elements may have used any of our builds. Put on one zero, their energies agreed within 0.13 meV per atom in nine of ten, but about one magnetic run in fifty ended in another state."}}, "run_times": {"relaxation_and_ground_state": ["The learned potential PET-MAD, first guess at the structure, which DFT may not use (20 atoms): 26 s on 4 vCPUs (AMD EPYC).", "r²SCAN+rVV10 single point, 28 runs: from 7 s (20 atoms, 48 k-points, light settings) to 31 s (20 atoms, 84 k-points, spin-polarised) on 16 vCPUs, summing to 8.8 min.", "r²SCAN+rVV10 relaxation, 3 runs (20 atoms, spin-polarised): from 13 s (20 k-points, 2 steps) to 24 s (48 k-points, 5 steps) on 16 vCPUs (AMD EPYC), summing to 59 s.", "r²SCAN+rVV10 single point with band energies, 3 runs (20 atoms, 84 k-points, spin-polarised): from 36 s (bands at 11 k-points) to 68 s (bands at 61 k-points) on 16 vCPUs (AMD EPYC), summing to 2.6 min.", "Together these used 3.3 vCPU-hours."]}}